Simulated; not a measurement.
{"material": "amorphous Ga₂Ge₂O₇ on 4H-SiC", "family": "amorphous insulators on GaN and silicon carbide", "design": {"channel": "4H-SiC", "host": "Ge", "guest": "Ga", "share": 0.5, "nitrogen": 0}, "what": "one periodic stack of amorphous Ga₂Ge₂O₇ and 4H-SiC(0001), with two interfaces", "formula": "Ga20C120Ge20H24O82Si120", "method": "Quenched from the melt with the learned potential PET-MAD, and partly relaxed in r²SCAN with the channel's inner planes held. The barriers use this stack's line-up, HSE06 edges for the channel, and dielectric-dependent PBE0 edges for the vibrating glass. The channel is two mirrored halves, whose backs are capped with hydrogen and face each other across a gap.", "check_against_measurements": {"summary": "Barriers for holes were compared with 18 photoemission values from three groups, mostly of simple oxides on GaN. A change of insulator within one group's values was 0.63 eV off, against 1.03 eV for predicting no change, but among the metal oxides alone it was hardly better than predicting no change. Barriers for electrons failed the same check (1.6 eV off, no better than no change), and oxynitrides, the interface's own dipole and the other properties are unchecked.", "properties": {"barrier for holes": {"bar": "missed, with an error in a change of 0.63 eV, where 0.5 was allowed and predicting no change gives 1.03", "least_change_taken_as_resolved": "0.65 eV"}}, "failed": {"barrier for electrons": "an error in a change of 1.63 eV, against a bar of 0.50 and 1.60 for predicting no change"}}, "known_limit": "Against 12 measured cases on GaN and SiC, ten of this method's conduction edges were within about 0.8 eV, as often high as low. MgO's was about 3 eV too low, and that of an oxide of Al and Ti 1.5 eV too high. So a change in the barrier for electrons between insulators was no better than predicting none.", "caveats": ["By our own rule, a cell is partly crystallised if its cations' strongest Bragg peak is over half a perfect crystal's. Glassy ones have 0.15 to 0.4 of it, and some lie between.", "The hybrid's gaps of these glasses can miss those of real films by about 2 eV either way. Silica's is 9.9 eV against a measured 8.9 (Afanas'ev and Stesmans, 2000), and MgO's barriers on GaN are 2.3 eV for holes and 0.1 for electrons, against a measured 1.2 and 2.8 (Supardan and colleagues, 2019)."], "quench_ps": 13.8, "partly_crystallised": false, "strongest_bragg_peak_of_the_cations": 0.233, "barriers_ev": {"electrons": -0.441, "holes": 3.006}, "r2scan_gap_at_one_k_point_ev": 2.149, "largest_force_left_ev_angstrom": 0.06, "structure_from_learned_potential": {"lattice_angstrom": [[9.228, 5.328, 0.0], [-9.228, 5.328, 0.0], [0.0, 0.0, 47.018]], "sites_fractional": [["Si", 0.999, 0.5015, 0.5806], ["Si", 0.1634, 0.8344, 0.5823], ["Si", 0.9976, 0.003, 0.5842], ["Si", 0.1657, 0.3377, 0.5824], ["Si", 0.3352, 0.6679, 0.5825], ["Si", 0.334, 0.168, 0.5826], ["Si", 0.5007, 0.5035, 0.5835], ["Si", 0.6645, 0.8341, 0.5827], ["Si", 0.4919, 0.9968, 0.5843], ["Si", 0.6691, 0.3338, 0.5835], ["Si", 0.8357, 0.6698, 0.5831], ["Si", 0.8314, 0.1699, 0.5826], ["C", 0.168, 0.6683, 0.5694], ["C", 0.3298, 0.9995, 0.569], ["C", 0.1648, 0.1687, 0.5703], ["C", 0.3338, 0.5016, 0.5692], ["C", 0.4989, 0.834, 0.5695], ["C", 0.5025, 0.3368, 0.5704], ["C", 0.6683, 0.6688, 0.5698], ["C", 0.8316, 0.002, 0.5702], ["C", 0.662, 0.164, 0.57], ["C", 0.8331, 0.5028, 0.569], ["C", 0.9988, 0.8373, 0.5696], ["C", 0.9983, 0.3347, 0.5684], ["Si", 0.1673, 0.6671, 0.5291], ["Si", 0.3328, 0.9998, 0.5294], ["Si", 0.166, 0.1666, 0.5298], ["Si", 0.3335, 0.5002, 0.5293], ["Si", 0.4998, 0.8336, 0.5294], ["Si", 0.5008, 0.3342, 0.5299], ["Si", 0.6671, 0.6668, 0.5296], ["Si", 0.8329, 0.0003, 0.5297], ["Si", 0.6653, 0.1657, 0.5298], ["Si", 0.8328, 0.5004, 0.5292], ["Si", 0.9998, 0.8345, 0.5295], ["Si", 0.9996, 0.3333, 0.5288], ["C", 0.1667, 0.5, 0.516], ["C", 0.3333, 0.8333, 0.516], ["C", 0.1667, 1.0, 0.516], ["C", 0.3333, 0.3333, 0.516], ["C", 0.5, 0.6667, 0.516], ["C", 0.5, 0.1667, 0.516], ["C", 0.6667, 0.5, 0.516], ["C", 0.8333, 0.8333, 0.516], ["C", 0.6667, 1.0, 0.516], ["C", 0.8333, 0.3333, 0.516], ["C", 0.0, 0.6667, 0.516], ["C", 0.0, 0.1667, 0.516], ["Si", 0.1667, 0.5, 0.4757], ["Si", 0.3333, 0.8333, 0.4757], ["Si", 0.1667, 1.0, 0.4757], ["Si", 0.3333, 0.3333, 0.4757], ["Si", 0.5, 0.6667, 0.4757], ["Si", 0.5, 0.1667, 0.4757], ["Si", 0.6667, 0.5, 0.4757], ["Si", 0.8333, 0.8333, 0.4757], ["Si", 0.6667, 1.0, 0.4757], ["Si", 0.8333, 0.3333, 0.4757], ["Si", 0.0, 0.6667, 0.4757], ["Si", 0.0, 0.1667, 0.4757], ["C", 0.1667, 0.6667, 0.4623], ["C", 0.3333, 0.0, 0.4623], ["C", 0.1667, 0.1667, 0.4623], ["C", 0.3333, 0.5, 0.4623], ["C", 0.5, 0.8333, 0.4623], ["C", 0.5, 0.3333, 0.4623], ["C", 0.6667, 0.6667, 0.4623], ["C", 0.8333, 0.0, 0.4623], ["C", 0.6667, 0.1667, 0.4623], ["C", 0.8333, 0.5, 0.4623], ["C", 0.0, 0.8333, 0.4623], ["C", 0.0, 0.3333, 0.4623], ["Si", 0.1667, 0.6667, 0.4222], ["Si", 0.3333, 0.0, 0.4222], ["Si", 0.1667, 0.1667, 0.4222], ["Si", 0.3333, 0.5, 0.4222], ["Si", 0.5, 0.8333, 0.4222], ["Si", 0.5, 0.3333, 0.4222], ["Si", 0.6667, 0.6667, 0.4222], ["Si", 0.8333, 0.0, 0.4222], ["Si", 0.6667, 0.1667, 0.4222], ["Si", 0.8333, 0.5, 0.4222], ["Si", 0.0, 0.8333, 0.4222], ["Si", 0.0, 0.3333, 0.4222], ["C", 1.0, 0.5, 0.4089], ["C", 0.1667, 0.8333, 0.4089], ["C", 0.0, 0.0, 0.4089], ["C", 0.1667, 0.3333, 0.4089], ["C", 0.3333, 0.6667, 0.4089], ["C", 0.3333, 0.1667, 0.4089], ["C", 0.5, 0.5, 0.4089], ["C", 0.6667, 0.8333, 0.4089], ["C", 0.5, 1.0, 0.4089], ["C", 0.6667, 0.3333, 0.4089], ["C", 0.8333, 0.6667, 0.4089], ["C", 0.8333, 0.1667, 0.4089], ["Si", 1.0, 0.5, 0.3686], ["Si", 0.1667, 0.8333, 0.3686], ["Si", 0.0, 0.0, 0.3686], ["Si", 0.1667, 0.3333, 0.3686], ["Si", 0.3333, 0.6667, 0.3686], ["Si", 0.3333, 0.1667, 0.3686], ["Si", 0.5, 0.5, 0.3686], ["Si", 0.6667, 0.8333, 0.3686], ["Si", 0.5, 1.0, 0.3686], ["Si", 0.6667, 0.3333, 0.3686], ["Si", 0.8333, 0.6667, 0.3686], ["Si", 0.8333, 0.1667, 0.3686], ["C", 0.1667, 0.6667, 0.3552], ["C", 0.3333, 0.0, 0.3552], ["C", 0.1667, 0.1667, 0.3552], ["C", 0.3333, 0.5, 0.3552], ["C", 0.5, 0.8333, 0.3552], ["C", 0.5, 0.3333, 0.3552], ["C", 0.6667, 0.6667, 0.3552], ["C", 0.8333, 0.0, 0.3552], ["C", 0.6667, 0.1667, 0.3552], ["C", 0.8333, 0.5, 0.3552], ["C", 0.0, 0.8333, 0.3552], ["C", 0.0, 0.3333, 0.3552], ["H", 0.1667, 0.6667, 0.3325], ["H", 0.3333, 0.0, 0.3325], ["H", 0.1667, 0.1667, 0.3325], ["H", 0.3333, 0.5, 0.3325], ["H", 0.5, 0.8333, 0.3325], ["H", 0.5, 0.3333, 0.3325], ["H", 0.6667, 0.6667, 0.3325], ["H", 0.8333, 0.0, 0.3325], ["H", 0.6667, 0.1667, 0.3325], ["H", 0.8333, 0.5, 0.3325], ["H", 0.0, 0.8333, 0.3325], ["H", 0.0, 0.3333, 0.3325], ["Si", 0.0012, 0.5035, 0.0003], ["Si", 0.1687, 0.8399, 0.999], ["Si", 0.0032, 0.0063, 0.9995], ["Si", 0.1654, 0.3341, 0.9991], ["Si", 0.3327, 0.671, 0.9996], ["Si", 0.3373, 0.17, 0.0003], ["Si", 0.503, 0.5032, 0.9995], ["Si", 0.6641, 0.8352, 0.9987], ["Si", 0.5023, 0.003, 0.0021], ["Si", 0.6671, 0.3361, 0.9998], ["Si", 0.8362, 0.6714, 0.0006], ["Si", 0.8338, 0.1678, 0.0006], ["C", 0.1664, 0.671, 0.0131], ["C", 0.3352, 0.0031, 0.0139], ["C", 0.1694, 0.1702, 0.0131], ["C", 0.333, 0.5016, 0.0119], ["C", 0.5003, 0.8352, 0.014], ["C", 0.5013, 0.3367, 0.0136], ["C", 0.6678, 0.6704, 0.0129], ["C", 0.8338, 0.0004, 0.0128], ["C", 0.669, 0.1703, 0.0138], ["C", 0.8338, 0.5026, 0.0132], ["C", 0.0019, 0.839, 0.013], ["C", 0.0008, 0.3356, 0.0134], ["Si", 0.1667, 0.6678, 0.0532], ["Si", 0.3333, 0.0002, 0.0537], ["Si", 0.1672, 0.1673, 0.0534], ["Si", 0.333, 0.5, 0.0528], ["Si", 0.5001, 0.8334, 0.0537], ["Si", 0.5001, 0.3339, 0.0535], ["Si", 0.6667, 0.6675, 0.0532], ["Si", 0.8333, 0.9995, 0.0532], ["Si", 0.6672, 0.1674, 0.0538], ["Si", 0.8332, 0.5003, 0.0534], ["Si", 0.0004, 0.8347, 0.0533], ["Si", 0.0003, 0.3338, 0.0535], ["C", 0.1667, 0.5, 0.0668], ["C", 0.3333, 0.8333, 0.0668], ["C", 0.1667, 1.0, 0.0668], ["C", 0.3333, 0.3333, 0.0668], ["C", 0.5, 0.6667, 0.0668], ["C", 0.5, 0.1667, 0.0668], ["C", 0.6667, 0.5, 0.0668], ["C", 0.8333, 0.8333, 0.0668], ["C", 0.6667, 1.0, 0.0668], ["C", 0.8333, 0.3333, 0.0668], ["C", 0.0, 0.6667, 0.0668], ["C", 0.0, 0.1667, 0.0668], ["Si", 0.1667, 0.5, 0.1071], ["Si", 0.3333, 0.8333, 0.1071], ["Si", 0.1667, 1.0, 0.1071], ["Si", 0.3333, 0.3333, 0.1071], ["Si", 0.5, 0.6667, 0.1071], ["Si", 0.5, 0.1667, 0.1071], ["Si", 0.6667, 0.5, 0.1071], ["Si", 0.8333, 0.8333, 0.1071], ["Si", 0.6667, 1.0, 0.1071], ["Si", 0.8333, 0.3333, 0.1071], ["Si", 0.0, 0.6667, 0.1071], ["Si", 0.0, 0.1667, 0.1071], ["C", 0.1667, 0.6667, 0.1205], ["C", 0.3333, 0.0, 0.1205], ["C", 0.1667, 0.1667, 0.1205], ["C", 0.3333, 0.5, 0.1205], ["C", 0.5, 0.8333, 0.1205], ["C", 0.5, 0.3333, 0.1205], ["C", 0.6667, 0.6667, 0.1205], ["C", 0.8333, 0.0, 0.1205], ["C", 0.6667, 0.1667, 0.1205], ["C", 0.8333, 0.5, 0.1205], ["C", 0.0, 0.8333, 0.1205], ["C", 0.0, 0.3333, 0.1205], ["Si", 0.1667, 0.6667, 0.1607], ["Si", 0.3333, 0.0, 0.1607], ["Si", 0.1667, 0.1667, 0.1607], ["Si", 0.3333, 0.5, 0.1607], ["Si", 0.5, 0.8333, 0.1607], ["Si", 0.5, 0.3333, 0.1607], ["Si", 0.6667, 0.6667, 0.1607], ["Si", 0.8333, 0.0, 0.1607], ["Si", 0.6667, 0.1667, 0.1607], ["Si", 0.8333, 0.5, 0.1607], ["Si", 0.0, 0.8333, 0.1607], ["Si", 0.0, 0.3333, 0.1607], ["C", 1.0, 0.5, 0.1739], ["C", 0.1667, 0.8333, 0.1739], ["C", 0.0, 0.0, 0.1739], ["C", 0.1667, 0.3333, 0.1739], ["C", 0.3333, 0.6667, 0.1739], ["C", 0.3333, 0.1667, 0.1739], ["C", 0.5, 0.5, 0.1739], ["C", 0.6667, 0.8333, 0.1739], ["C", 0.5, 1.0, 0.1739], ["C", 0.6667, 0.3333, 0.1739], ["C", 0.8333, 0.6667, 0.1739], ["C", 0.8333, 0.1667, 0.1739], ["Si", 1.0, 0.5, 0.2142], ["Si", 0.1667, 0.8333, 0.2142], ["Si", 0.0, 0.0, 0.2142], ["Si", 0.1667, 0.3333, 0.2142], ["Si", 0.3333, 0.6667, 0.2142], ["Si", 0.3333, 0.1667, 0.2142], ["Si", 0.5, 0.5, 0.2142], ["Si", 0.6667, 0.8333, 0.2142], ["Si", 0.5, 1.0, 0.2142], ["Si", 0.6667, 0.3333, 0.2142], ["Si", 0.8333, 0.6667, 0.2142], ["Si", 0.8333, 0.1667, 0.2142], ["C", 0.1667, 0.6667, 0.2276], ["C", 0.3333, 0.0, 0.2276], ["C", 0.1667, 0.1667, 0.2276], ["C", 0.3333, 0.5, 0.2276], ["C", 0.5, 0.8333, 0.2276], ["C", 0.5, 0.3333, 0.2276], ["C", 0.6667, 0.6667, 0.2276], ["C", 0.8333, 0.0, 0.2276], ["C", 0.6667, 0.1667, 0.2276], ["C", 0.8333, 0.5, 0.2276], ["C", 0.0, 0.8333, 0.2276], ["C", 0.0, 0.3333, 0.2276], ["H", 0.1667, 0.6667, 0.2504], ["H", 0.3333, 0.0, 0.2504], ["H", 0.1667, 0.1667, 0.2504], ["H", 0.3333, 0.5, 0.2504], ["H", 0.5, 0.8333, 0.2504], ["H", 0.5, 0.3333, 0.2504], ["H", 0.6667, 0.6667, 0.2504], ["H", 0.8333, 0.0, 0.2504], ["H", 0.6667, 0.1667, 0.2504], ["H", 0.8333, 0.5, 0.2504], ["H", 0.0, 0.8333, 0.2504], ["H", 0.0, 0.3333, 0.2504], ["O", 0.8531, 0.6832, 0.6184], ["O", 0.8494, 0.4975, 0.659], ["O", 0.1595, 0.6275, 0.9117], ["O", 0.0669, 0.3307, 0.7649], ["O", 0.8387, 0.1611, 0.9658], ["O", 0.9765, 0.8153, 0.7814], ["Ga", 0.173, 0.5121, 0.6437], ["O", 0.386, 0.3967, 0.8591], ["O", 0.3889, 0.5417, 0.9161], ["O", 0.7034, 0.6615, 0.9155], ["Ga", 0.1586, 0.9686, 0.7839], ["O", 0.0131, 0.8612, 0.9191], ["Ge", 0.2906, 0.4789, 0.8465], ["O", 0.4088, 0.194, 0.753], ["O", 0.2311, 0.8573, 0.8744], ["Ga", 0.3369, 0.3866, 0.6836], ["Ga", 0.2573, 0.1998, 0.7348], ["O", 0.6572, 0.8244, 0.6179], ["Ga", 0.4894, 0.8389, 0.9484], ["Ge", 0.4532, 0.8654, 0.7042], ["Ge", 0.5745, 0.1919, 0.8506], ["O", 0.1017, 0.6334, 0.778], ["O", 0.4507, 0.8487, 0.9103], ["O", 0.6556, 0.7126, 0.6643], ["O", 0.2711, 0.4893, 0.8101], ["O", 0.9957, 0.5027, 0.616], ["O", 0.2513, 0.897, 0.759], ["O", 0.1483, 0.6714, 0.6572], ["O", 0.602, 0.1975, 0.8145], ["Ga", 0.3198, 0.8533, 0.6428], ["O", 0.9764, 0.3211, 0.9206], ["O", 0.0012, 0.5078, 0.9659], ["O", 0.3421, 0.1673, 0.6161], ["O", 0.7982, 0.5191, 0.7933], ["O", 0.1469, 0.3216, 0.9639], ["O", 0.6744, 0.2101, 0.9153], ["Ge", 0.0191, 0.4985, 0.9299], ["Ga", 0.0161, 0.0056, 0.8949], ["Ga", 0.3508, 0.2683, 0.8871], ["O", 0.8461, 0.189, 0.6174], ["O", 0.3462, 0.1638, 0.9653], ["O", 0.4805, 0.3253, 0.673], ["Ga", 0.7647, 0.3391, 0.7987], ["O", 0.647, 0.9597, 0.7124], ["Ge", 0.4215, 0.0429, 0.7474], ["O", 0.0022, 0.3468, 0.6584], ["O", 0.8337, 0.034, 0.764], ["O", 0.1916, 0.1478, 0.9109], ["Ga", 0.3307, 0.6555, 0.8979], ["Ge", 0.8671, 0.3871, 0.7296], ["O", 0.8706, 0.0381, 0.6647], ["Ga", 0.763, 0.0992, 0.6837], ["Ge", 0.9875, 0.6726, 0.6422], ["Ge", 0.9898, 0.1787, 0.9468], ["O", 0.0258, 0.7043, 0.8336], ["O", 0.5537, 0.0312, 0.8671], ["Ga", 0.5252, 0.1677, 0.9457], ["O", 0.1373, 0.1166, 0.7678], ["Ga", 0.1188, 0.4741, 0.7908], ["O", 0.5572, 0.0172, 0.7624], ["O", 0.994, 0.1421, 0.8155], ["Ga", 0.6706, 0.3733, 0.6792], ["Ge", 0.0039, 0.1591, 0.7784], ["O", 0.0253, 0.9519, 0.8597], ["Ga", 0.0289, 0.1883, 0.6427], ["Ge", 0.7282, 0.0901, 0.7461], ["Ge", 0.161, 0.7054, 0.7393], ["Ge", 0.4008, 0.9743, 0.8891], ["Ge", 0.9688, 0.2562, 0.8389], ["O", 0.9743, 0.8125, 0.6648], ["O", 0.4081, 0.1504, 0.8689], ["O", 0.9457, 0.3761, 0.8153], ["O", 0.8986, 0.065, 0.9147], ["O", 0.8405, 0.6747, 0.9661], ["O", 0.1501, 0.8185, 0.6171], ["O", 0.5139, 0.5019, 0.9651], ["O", 0.4277, 0.0153, 0.7106], ["O", 0.6467, 0.8337, 0.964], ["O", 0.309, 0.3736, 0.7206], ["Ga", 0.3316, 0.1656, 0.6533], ["O", 0.5109, 0.007, 0.9666], ["O", 0.7075, 0.3629, 0.8636], ["O", 0.0463, 0.5173, 0.728], ["O", 0.6583, 0.3271, 0.9654], ["O", 0.4509, 0.8354, 0.668], ["O", 0.7838, 0.2815, 0.7617], ["O", 0.3422, 0.667, 0.6184], ["O", 0.3533, 0.65, 0.8605], ["O", 0.0863, 0.7634, 0.7125], ["O", 0.5009, 0.5188, 0.618], ["O", 0.3724, 0.045, 0.9214], ["Ge", 0.5102, 0.6595, 0.6405], ["O", 0.8716, 0.5353, 0.9176], ["Ga", 0.1962, 0.0114, 0.9418], ["O", 0.2692, 0.9772, 0.6654], ["Ge", 0.1211, 0.9083, 0.6908], ["O", 0.02, 0.032, 0.9637], ["O", 0.8441, 0.2138, 0.717], ["O", 0.1147, 0.3583, 0.8611], ["O", 0.1391, 0.0508, 0.7102], ["O", 0.5199, 0.3693, 0.9132], ["Ge", 0.5312, 0.5311, 0.929], ["Ga", 0.8243, 0.8571, 0.6466], ["Ga", 0.6971, 0.3849, 0.9011], ["O", 0.3483, 0.5402, 0.6629], ["O", 0.7079, 0.2201, 0.6659], ["O", 0.7316, 0.412, 0.7156], ["O", 0.3367, 0.6851, 0.9654], ["O", 0.2404, 0.9939, 0.8186], ["O", 0.1584, 0.3492, 0.617], ["Ga", 0.8147, 0.1758, 0.8993], ["O", 0.199, 0.2237, 0.6628], ["O", 0.1672, 0.8566, 0.9649], ["Ge", 0.9654, 0.6678, 0.7983], ["O", 0.3327, 0.7296, 0.7279], ["Ge", 0.8419, 0.338, 0.6382], ["Ge", 0.1357, 0.8842, 0.8465], ["Ge", 0.8684, 0.6973, 0.9304], ["O", 0.9839, 0.0076, 0.6195], ["O", 0.8254, 0.1596, 0.8615], ["O", 0.6932, 0.3358, 0.6176], ["O", 0.4667, 0.9776, 0.6182]]}, "structure_after_r2scan": {"lattice_angstrom": [[9.228, 5.328, 0.0], [-9.228, 5.328, 0.0], [0.0, 0.0, 47.018]], "sites_fractional": [["Si", 0.9993, 0.4995, 0.5805], ["Si", 0.1636, 0.8319, 0.5822], ["Si", 0.9984, 0.0008, 0.5839], ["Si", 0.1664, 0.3353, 0.5823], ["Si", 0.3352, 0.6656, 0.5824], ["Si", 0.3342, 0.1658, 0.5828], ["Si", 0.5009, 0.501, 0.5833], ["Si", 0.6644, 0.8319, 0.5828], ["Si", 0.4925, 0.9949, 0.5843], ["Si", 0.6695, 0.3315, 0.5837], ["Si", 0.8357, 0.6679, 0.5831], ["Si", 0.8319, 0.1675, 0.5824], ["C", 0.1681, 0.6663, 0.5694], ["C", 0.3302, 0.9978, 0.5692], ["C", 0.1656, 0.1669, 0.5703], ["C", 0.334, 0.4997, 0.5693], ["C", 0.4992, 0.8323, 0.5697], ["C", 0.5026, 0.3345, 0.5706], ["C", 0.6684, 0.667, 0.5699], ["C", 0.8318, 0.9997, 0.5703], ["C", 0.6626, 0.1623, 0.5701], ["C", 0.8331, 0.501, 0.5692], ["C", 0.9992, 0.835, 0.5697], ["C", 0.999, 0.333, 0.5686], ["Si", 0.1675, 0.6667, 0.5291], ["Si", 0.3327, 0.9994, 0.5294], ["Si", 0.1661, 0.1663, 0.5297], ["Si", 0.3335, 0.4999, 0.5293], ["Si", 0.4999, 0.8333, 0.5295], ["Si", 0.5009, 0.3338, 0.5299], ["Si", 0.6672, 0.6665, 0.5296], ["Si", 0.8328, 0.9998, 0.5296], ["Si", 0.6653, 0.1653, 0.5298], ["Si", 0.8327, 0.5002, 0.5292], ["Si", 0.9999, 0.8341, 0.5294], ["Si", 0.9997, 0.3331, 0.5289], ["C", 0.1667, 0.5, 0.516], ["C", 0.3333, 0.8333, 0.516], ["C", 0.1667, 1.0, 0.516], ["C", 0.3333, 0.3333, 0.516], ["C", 0.5, 0.6667, 0.516], ["C", 0.5, 0.1667, 0.516], ["C", 0.6667, 0.5, 0.516], ["C", 0.8333, 0.8333, 0.516], ["C", 0.6667, 1.0, 0.516], ["C", 0.8333, 0.3333, 0.516], ["C", 0.0, 0.6667, 0.516], ["C", 0.0, 0.1667, 0.516], ["Si", 0.1667, 0.5, 0.4757], ["Si", 0.3333, 0.8333, 0.4757], ["Si", 0.1667, 1.0, 0.4757], ["Si", 0.3333, 0.3333, 0.4757], ["Si", 0.5, 0.6667, 0.4757], ["Si", 0.5, 0.1667, 0.4757], ["Si", 0.6667, 0.5, 0.4757], ["Si", 0.8333, 0.8333, 0.4757], ["Si", 0.6667, 1.0, 0.4757], ["Si", 0.8333, 0.3333, 0.4757], ["Si", 0.0, 0.6667, 0.4757], ["Si", 0.0, 0.1667, 0.4757], ["C", 0.1667, 0.6667, 0.4623], ["C", 0.3333, 0.0, 0.4623], ["C", 0.1667, 0.1667, 0.4623], ["C", 0.3333, 0.5, 0.4623], ["C", 0.5, 0.8333, 0.4623], ["C", 0.5, 0.3333, 0.4623], ["C", 0.6667, 0.6667, 0.4623], ["C", 0.8333, 0.0, 0.4623], ["C", 0.6667, 0.1667, 0.4623], ["C", 0.8333, 0.5, 0.4623], ["C", 0.0, 0.8333, 0.4623], ["C", 0.0, 0.3333, 0.4623], ["Si", 0.1667, 0.6667, 0.4222], ["Si", 0.3333, 0.0, 0.4222], ["Si", 0.1667, 0.1667, 0.4222], ["Si", 0.3333, 0.5, 0.4222], ["Si", 0.5, 0.8333, 0.4222], ["Si", 0.5, 0.3333, 0.4222], ["Si", 0.6667, 0.6667, 0.4222], ["Si", 0.8333, 0.0, 0.4222], ["Si", 0.6667, 0.1667, 0.4222], ["Si", 0.8333, 0.5, 0.4222], ["Si", 0.0, 0.8333, 0.4222], ["Si", 0.0, 0.3333, 0.4222], ["C", 1.0, 0.5, 0.4089], ["C", 0.1667, 0.8333, 0.4089], ["C", 0.0, 0.0, 0.4089], ["C", 0.1667, 0.3333, 0.4089], ["C", 0.3333, 0.6667, 0.4089], ["C", 0.3333, 0.1667, 0.4089], ["C", 0.5, 0.5, 0.4089], ["C", 0.6667, 0.8333, 0.4089], ["C", 0.5, 1.0, 0.4089], ["C", 0.6667, 0.3333, 0.4089], ["C", 0.8333, 0.6667, 0.4089], ["C", 0.8333, 0.1667, 0.4089], ["Si", 1.0, 0.5, 0.3686], ["Si", 0.1667, 0.8333, 0.3686], ["Si", 0.0, 0.0, 0.3686], ["Si", 0.1667, 0.3333, 0.3686], ["Si", 0.3333, 0.6667, 0.3686], ["Si", 0.3333, 0.1667, 0.3686], ["Si", 0.5, 0.5, 0.3686], ["Si", 0.6667, 0.8333, 0.3686], ["Si", 0.5, 1.0, 0.3686], ["Si", 0.6667, 0.3333, 0.3686], ["Si", 0.8333, 0.6667, 0.3686], ["Si", 0.8333, 0.1667, 0.3686], ["C", 0.1667, 0.6667, 0.3552], ["C", 0.3333, 0.0, 0.3552], ["C", 0.1667, 0.1667, 0.3552], ["C", 0.3333, 0.5, 0.3552], ["C", 0.5, 0.8333, 0.3552], ["C", 0.5, 0.3333, 0.3552], ["C", 0.6667, 0.6667, 0.3552], ["C", 0.8333, 0.0, 0.3552], ["C", 0.6667, 0.1667, 0.3552], ["C", 0.8333, 0.5, 0.3552], ["C", 0.0, 0.8333, 0.3552], ["C", 0.0, 0.3333, 0.3552], ["H", 0.1667, 0.6667, 0.3325], ["H", 0.3333, 0.0, 0.3325], ["H", 0.1667, 0.1667, 0.3325], ["H", 0.3333, 0.5, 0.3325], ["H", 0.5, 0.8333, 0.3325], ["H", 0.5, 0.3333, 0.3325], ["H", 0.6667, 0.6667, 0.3325], ["H", 0.8333, 0.0, 0.3325], ["H", 0.6667, 0.1667, 0.3325], ["H", 0.8333, 0.5, 0.3325], ["H", 0.0, 0.8333, 0.3325], ["H", 0.0, 0.3333, 0.3325], ["Si", 1.0, 0.5, 0.0006], ["Si", 0.167, 0.8356, 0.9992], ["Si", 0.0022, 0.0025, 0.9998], ["Si", 0.1645, 0.3312, 0.9992], ["Si", 0.3319, 0.6671, 0.9996], ["Si", 0.3359, 0.1665, 0.0003], ["Si", 0.5014, 0.4996, 0.9998], ["Si", 0.6638, 0.8321, 0.9988], ["Si", 0.5011, 0.9996, 0.0021], ["Si", 0.6659, 0.3328, 0.9997], ["Si", 0.8345, 0.6676, 0.0007], ["Si", 0.8328, 0.1649, 0.0007], ["C", 0.1658, 0.6676, 0.0129], ["C", 0.3342, 1.0, 0.0138], ["C", 0.1687, 0.1674, 0.013], ["C", 0.3323, 0.4987, 0.0119], ["C", 0.4995, 0.8323, 0.0139], ["C", 0.5003, 0.3336, 0.0134], ["C", 0.6668, 0.6672, 0.0128], ["C", 0.8331, 0.9978, 0.0128], ["C", 0.668, 0.1673, 0.0136], ["C", 0.8328, 0.4996, 0.0131], ["C", 0.0004, 0.8354, 0.013], ["C", 0.9999, 0.333, 0.0134], ["Si", 0.1667, 0.6672, 0.0532], ["Si", 0.3331, 0.9996, 0.0537], ["Si", 0.1672, 0.1669, 0.0534], ["Si", 0.3327, 0.4993, 0.0529], ["Si", 0.4999, 0.8329, 0.0537], ["Si", 0.4999, 0.3333, 0.0535], ["Si", 0.6666, 0.667, 0.0532], ["Si", 0.8331, 0.9989, 0.0533], ["Si", 0.6672, 0.167, 0.0537], ["Si", 0.8328, 0.4996, 0.0534], ["Si", 0.0001, 0.834, 0.0534], ["Si", 0.0001, 0.3333, 0.0535], ["C", 0.1667, 0.5, 0.0668], ["C", 0.3333, 0.8333, 0.0668], ["C", 0.1667, 1.0, 0.0668], ["C", 0.3333, 0.3333, 0.0668], ["C", 0.5, 0.6667, 0.0668], ["C", 0.5, 0.1667, 0.0668], ["C", 0.6667, 0.5, 0.0668], ["C", 0.8333, 0.8333, 0.0668], ["C", 0.6667, 1.0, 0.0668], ["C", 0.8333, 0.3333, 0.0668], ["C", 0.0, 0.6667, 0.0668], ["C", 0.0, 0.1667, 0.0668], ["Si", 0.1667, 0.5, 0.1071], ["Si", 0.3333, 0.8333, 0.1071], ["Si", 0.1667, 1.0, 0.1071], ["Si", 0.3333, 0.3333, 0.1071], ["Si", 0.5, 0.6667, 0.1071], ["Si", 0.5, 0.1667, 0.1071], ["Si", 0.6667, 0.5, 0.1071], ["Si", 0.8333, 0.8333, 0.1071], ["Si", 0.6667, 1.0, 0.1071], ["Si", 0.8333, 0.3333, 0.1071], ["Si", 0.0, 0.6667, 0.1071], ["Si", 0.0, 0.1667, 0.1071], ["C", 0.1667, 0.6667, 0.1205], ["C", 0.3333, 0.0, 0.1205], ["C", 0.1667, 0.1667, 0.1205], ["C", 0.3333, 0.5, 0.1205], ["C", 0.5, 0.8333, 0.1205], ["C", 0.5, 0.3333, 0.1205], ["C", 0.6667, 0.6667, 0.1205], ["C", 0.8333, 0.0, 0.1205], ["C", 0.6667, 0.1667, 0.1205], ["C", 0.8333, 0.5, 0.1205], ["C", 0.0, 0.8333, 0.1205], ["C", 0.0, 0.3333, 0.1205], ["Si", 0.1667, 0.6667, 0.1607], ["Si", 0.3333, 0.0, 0.1607], ["Si", 0.1667, 0.1667, 0.1607], ["Si", 0.3333, 0.5, 0.1607], ["Si", 0.5, 0.8333, 0.1607], ["Si", 0.5, 0.3333, 0.1607], ["Si", 0.6667, 0.6667, 0.1607], ["Si", 0.8333, 0.0, 0.1607], ["Si", 0.6667, 0.1667, 0.1607], ["Si", 0.8333, 0.5, 0.1607], ["Si", 0.0, 0.8333, 0.1607], ["Si", 0.0, 0.3333, 0.1607], ["C", 1.0, 0.5, 0.1739], ["C", 0.1667, 0.8333, 0.1739], ["C", 0.0, 0.0, 0.1739], ["C", 0.1667, 0.3333, 0.1739], ["C", 0.3333, 0.6667, 0.1739], ["C", 0.3333, 0.1667, 0.1739], ["C", 0.5, 0.5, 0.1739], ["C", 0.6667, 0.8333, 0.1739], ["C", 0.5, 1.0, 0.1739], ["C", 0.6667, 0.3333, 0.1739], ["C", 0.8333, 0.6667, 0.1739], ["C", 0.8333, 0.1667, 0.1739], ["Si", 1.0, 0.5, 0.2142], ["Si", 0.1667, 0.8333, 0.2142], ["Si", 0.0, 0.0, 0.2142], ["Si", 0.1667, 0.3333, 0.2142], ["Si", 0.3333, 0.6667, 0.2142], ["Si", 0.3333, 0.1667, 0.2142], ["Si", 0.5, 0.5, 0.2142], ["Si", 0.6667, 0.8333, 0.2142], ["Si", 0.5, 1.0, 0.2142], ["Si", 0.6667, 0.3333, 0.2142], ["Si", 0.8333, 0.6667, 0.2142], ["Si", 0.8333, 0.1667, 0.2142], ["C", 0.1667, 0.6667, 0.2276], ["C", 0.3333, 0.0, 0.2276], ["C", 0.1667, 0.1667, 0.2276], ["C", 0.3333, 0.5, 0.2276], ["C", 0.5, 0.8333, 0.2276], ["C", 0.5, 0.3333, 0.2276], ["C", 0.6667, 0.6667, 0.2276], ["C", 0.8333, 0.0, 0.2276], ["C", 0.6667, 0.1667, 0.2276], ["C", 0.8333, 0.5, 0.2276], ["C", 0.0, 0.8333, 0.2276], ["C", 0.0, 0.3333, 0.2276], ["H", 0.1667, 0.6667, 0.2504], ["H", 0.3333, 0.0, 0.2504], ["H", 0.1667, 0.1667, 0.2504], ["H", 0.3333, 0.5, 0.2504], ["H", 0.5, 0.8333, 0.2504], ["H", 0.5, 0.3333, 0.2504], ["H", 0.6667, 0.6667, 0.2504], ["H", 0.8333, 0.0, 0.2504], ["H", 0.6667, 0.1667, 0.2504], ["H", 0.8333, 0.5, 0.2504], ["H", 0.0, 0.8333, 0.2504], ["H", 0.0, 0.3333, 0.2504], ["O", 0.8543, 0.6815, 0.6188], ["O", 0.8521, 0.4911, 0.6592], ["O", 0.1574, 0.6172, 0.9125], ["O", 0.0661, 0.3119, 0.7653], ["O", 0.8379, 0.1563, 0.9657], ["O", 0.9777, 0.7956, 0.7809], ["Ga", 0.1773, 0.5052, 0.6437], ["O", 0.3926, 0.3839, 0.8597], ["O", 0.3806, 0.5177, 0.9148], ["O", 0.6961, 0.6438, 0.9151], ["Ga", 0.1584, 0.9513, 0.7839], ["O", 0.0069, 0.8482, 0.9189], ["Ge", 0.2878, 0.4557, 0.8473], ["O", 0.4067, 0.1737, 0.7547], ["O", 0.2287, 0.8403, 0.8745], ["Ga", 0.3413, 0.3777, 0.6836], ["Ga", 0.2609, 0.1864, 0.7354], ["O", 0.6577, 0.8202, 0.6182], ["Ga", 0.4893, 0.8332, 0.9489], ["Ge", 0.4541, 0.8525, 0.7037], ["Ge", 0.5709, 0.1756, 0.8512], ["O", 0.1062, 0.6175, 0.7794], ["O", 0.447, 0.8331, 0.9104], ["O", 0.6604, 0.706, 0.6641], ["O", 0.2661, 0.462, 0.8108], ["O", 0.996, 0.4997, 0.6163], ["O", 0.2531, 0.8777, 0.7598], ["O", 0.1514, 0.6639, 0.6572], ["O", 0.601, 0.1803, 0.8152], ["Ga", 0.322, 0.843, 0.6418], ["O", 0.9741, 0.3124, 0.9203], ["O", 0.9967, 0.5009, 0.966], ["O", 0.3393, 0.1628, 0.6163], ["O", 0.8016, 0.5001, 0.793], ["O", 0.1453, 0.3162, 0.9638], ["O", 0.6709, 0.1971, 0.9156], ["Ge", 0.0159, 0.4885, 0.9304], ["Ga", 0.0129, 0.9942, 0.8952], ["Ga", 0.349, 0.2525, 0.8875], ["O", 0.8474, 0.1846, 0.6174], ["O", 0.3438, 0.1574, 0.965], ["O", 0.4841, 0.3164, 0.673], ["Ga", 0.764, 0.3191, 0.7991], ["O", 0.6482, 0.9482, 0.7118], ["Ge", 0.4228, 0.0251, 0.7482], ["O", 0.0048, 0.3402, 0.6583], ["O", 0.8356, 0.0157, 0.762], ["O", 0.1892, 0.1338, 0.9111], ["Ga", 0.3255, 0.639, 0.8986], ["Ge", 0.8662, 0.3726, 0.7301], ["O", 0.8738, 0.0297, 0.6646], ["Ga", 0.7656, 0.0904, 0.683], ["Ge", 0.9906, 0.6651, 0.6416], ["Ge", 0.9886, 0.1708, 0.9473], ["O", 0.02, 0.6886, 0.8343], ["O", 0.5494, 0.015, 0.8676], ["Ga", 0.5203, 0.1614, 0.9461], ["O", 0.1378, 0.1003, 0.7684], ["Ga", 0.1184, 0.4551, 0.7913], ["O", 0.5596, 0.9995, 0.7624], ["O", 0.9758, 0.1124, 0.815], ["Ga", 0.6748, 0.3668, 0.679], ["Ge", 0.0007, 0.1388, 0.7782], ["O", 0.0245, 0.9391, 0.8601], ["Ga", 0.0326, 0.1816, 0.6427], ["Ge", 0.7284, 0.0727, 0.7451], ["Ge", 0.1638, 0.6919, 0.7395], ["Ge", 0.3966, 0.9578, 0.8898], ["Ge", 0.9645, 0.232, 0.8391], ["O", 0.9789, 0.8042, 0.665], ["O", 0.4036, 0.1337, 0.869], ["O", 0.945, 0.3561, 0.8159], ["O", 0.8985, 0.0566, 0.915], ["O", 0.8354, 0.6678, 0.9661], ["O", 0.1502, 0.8121, 0.6173], ["O", 0.5075, 0.4944, 0.9653], ["O", 0.4284, 0.0015, 0.7113], ["O", 0.6473, 0.8296, 0.964], ["O", 0.316, 0.36, 0.7209], ["Ga", 0.3338, 0.1558, 0.6534], ["O", 0.5091, 0.0014, 0.9665], ["O", 0.7018, 0.3477, 0.864], ["O", 0.0457, 0.5033, 0.7298], ["O", 0.6557, 0.3217, 0.9651], ["O", 0.4553, 0.8278, 0.6675], ["O", 0.7824, 0.2632, 0.7618], ["O", 0.3415, 0.6632, 0.6187], ["O", 0.3349, 0.624, 0.8609], ["O", 0.0906, 0.7507, 0.7125], ["O", 0.502, 0.5148, 0.618], ["O", 0.3689, 0.0315, 0.9216], ["Ge", 0.5145, 0.6552, 0.6406], ["O", 0.868, 0.524, 0.9177], ["Ga", 0.1939, 0.002, 0.9423], ["O", 0.2741, 0.968, 0.6657], ["Ge", 0.1251, 0.8964, 0.6908], ["O", 0.0185, 0.0255, 0.9637], ["O", 0.8449, 0.2017, 0.7168], ["O", 0.114, 0.3216, 0.8611], ["O", 0.1424, 0.0364, 0.7112], ["O", 0.5158, 0.3516, 0.9144], ["Ge", 0.5247, 0.5151, 0.9293], ["Ga", 0.8289, 0.8488, 0.6458], ["Ga", 0.6944, 0.3719, 0.9015], ["O", 0.3523, 0.5325, 0.6632], ["O", 0.7109, 0.213, 0.6659], ["O", 0.7334, 0.3998, 0.7158], ["O", 0.3366, 0.678, 0.9652], ["O", 0.2362, 0.976, 0.8189], ["O", 0.1606, 0.3445, 0.6172], ["Ga", 0.8119, 0.1636, 0.8999], ["O", 0.201, 0.2142, 0.6634], ["O", 0.1639, 0.8481, 0.9649], ["Ge", 0.9672, 0.6501, 0.7987], ["O", 0.3345, 0.7152, 0.7273], ["Ge", 0.844, 0.3322, 0.638], ["Ge", 0.1322, 0.8685, 0.8472], ["Ge", 0.8624, 0.6854, 0.9305], ["O", 0.9865, 0.0032, 0.6194], ["O", 0.8207, 0.1463, 0.862], ["O", 0.6948, 0.3312, 0.6178], ["O", 0.4674, 0.9747, 0.6183]]}, "definitions": "The barrier for holes is the channel's valence edge less the insulator's, and that for electrons is the insulator's conduction edge less the channel's. By our own rule, the glass's valence edge passes over one filled level for every 20 anions, which in oxides usually puts it 0.2 to 0.7 eV under the highest, and with nitrogen can put it further. Its conduction edge passes over up to as many empty levels that are spread over fewer than ten atoms.", "run_times": ["r²SCAN and HSE06 on the channel's crystal (8 atoms): 8 s on 16 vCPUs (Intel Xeon).", "melt, quench and vibrations of the glass with PET-MAD, 6 runs (121 atoms): 2,580 to 3,208 s each on 4 vCPUs (AMD EPYC).", "r²SCAN relaxation of the glass in the DFT code, 6 runs (121 atoms): 182 to 1,149 s each on 16 vCPUs (AMD EPYC, Intel Xeon).", "levels of the glass in the DFT code, once with HSE06 and twice with dielectric-dependent PBE0, 6 runs (121 atoms): 630 to 1,525 s each on 16 vCPUs (AMD EPYC, Intel Xeon).", "melt and quench of the insulator on the channel with PET-MAD, 10 runs (290 atoms): 1,014 to 2,062 s each on 16 vCPUs (AMD EPYC, Intel Xeon).", "r²SCAN relaxation of the stack in the DFT code, 10 runs (386 atoms): 185 to 809 s each on 16 vCPUs (Intel Xeon)."]}